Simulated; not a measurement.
{"subject": "A step of wet etching: the Si–O bond of Si(OSiH₃)F₂–OSiH₃, attacked in water by H₃PO₄, with 1 further water molecule", "context": "The cluster is a free molecule that stands for one site of SiO₂, with no lattice to hold it. The etchant is met in hot phosphoric acid. Clusters and etchants are crossed systematically, so this needn't be a workable etch, and one step's rate isn't a film's etch rate.", "cluster_smiles": "F[Si:1](F)(O[SiH3])[O:2][SiH3]", "etchant_smiles": "[OH:3]P(O)(O)=O", "numbered_atoms": "1 is the centre, 2 leaves it, and 3 or an atom like it attacks. Protons on N, O, S and halogens are free to move, so the names are of the starting forms.", "total_charge": 0, "method": {"search": "A learned potential (OrbMol-v2), with a correction for the solvent that we fitted to DFT, searched at random for the complexes, intermediates and saddles, with protons passing directly or by way of the other molecules. It kept only paths on which the named etchant breaks the named bond, though a water may bind the centre too, and which leave the cluster's other bonds whole. So an attack by another of the molecules, on another bond or on a capping group may be faster. Most of that search ran on a quicker network that we taught to copy the potential, which then refined the lowest. All structures are closed shells, so no path by way of radicals, or of the solid's own electrons and holes, was searched.", "structures_and_vibrations": "B3LYP-D4 in PySCF, in a C-PCM continuum of water with SMD's radii (but at least 2 Å for metals), then converged the lowest candidates, followed each saddle downhill to both its ends by relaxations in short steps, and gave the vibrations, by differences of its forces. Its basis is def2-SVP on H to F, and def2-TZVP on heavier atoms without the main groups' f functions, with diffuse functions on N, chalcogens and halogens. Every structure, vibration and energy here is from DFT or beyond. ", "energies": "Final energies are single points by PySCF, in the def2-TZVPD basis with density fitting, in SMD's continuum of water at 25 °C, with SMD18's radii for Br and I and at least 2 Å for each metal. Elements past Kr have def2's scalar-relativistic core potentials, and there is no other relativity, no spin–orbit coupling and no counterpoise correction. The second continuum is C-PCM, with 1.2 times the van der Waals radii (1.32 Å for H, and at least 2.4 Å for metals) and no surface tensions. The values in a vacuum are on the same structures. There most ions with two or more negative charges don't bind their last electrons, which only the basis holds in. CCSD(T) is a composite estimate of its basis limit in a vacuum, with ωB97M-V's solvation energy added: Hartree–Fock in quadruple zeta, MP2's correlation extrapolated from triple and quadruple zeta (both by PySCF), and Psi4's DLPNO-CCSD(T) less its local MP2 in triple zeta, with its normal cut-offs, but for a tight one on pairs and looser ones on triples. The bases are jun-cc-pV(n+d)Z for H, B to F and Al to Cl, cc-pwCVnZ for the d block, and aug-cc-pwCVnZ less its highest diffuse shell for the heavier p block, with core potentials from Cu on. The d block's outer cores and the heavier p block's d shells are correlated, and other cores are frozen. On 14 small reactions of ours, the local approximation was 0.014 eV (0.6% of their mean size) from canonical CCSD(T) on average, and at most 0.04 eV (3%), and bound every complex a little too weakly.", "charges_and_bond_orders": "Charges, Wiberg's bond orders (both in intrinsic atomic orbitals) and frontier levels are ωB97M-V's in SMD. Atoms are numbered by their lines in that point's own structure, and angles are in degrees.", "free_energies": "A free energy adds to each method's energy the zero-point and thermal terms of a rigid rotor and harmonic oscillator, with Grimme's free-rotor entropy for soft modes, at 1 mol/L. Each state is the lowest arrangement that was found for it, with no symmetry number or entropy of conformers, so values are for one bond. Changes of conformer and of hydrogen bonds, the moves of protons away from an intermediate's centre or within the reactants' and products' complexes, and a metal's uptake of water are all taken to be fast.", "barriers_and_rates": "The barrier is the largest rise in free energy along the path, from the separate reactants, their complex, or any intermediate that is reached before that rise's top. B3LYP-D4, with estimated thermal terms, judges which minima off the path are so reached. But where such a minimum seemed deep enough to raise the barrier, and its way in lay within about 30 kJ/mol of that top, ωB97M-V at 25 °C settles it for all methods. Every method's barrier is along the path that is lowest by ωB97M-V, which needn't be its own lowest. Rates are Eyring's, with no tunnelling or recrossing. The continuum is that of pure water at 25 °C at every temperature, which is a rough stand-in for a hot or concentrated bath, and its own entropy is counted in the energy. Bringing molecules together costs a gas's entropy here, so a barrier from the separate reactants probably grows too fast with temperature, by roughly 15 kJ/mol in 100 K, and these rates give no reliable activation energy."}, "known_errors": "These calculations missed their check against measurements, in every method. On 31 measured rates of molecules in water, ωB97M-V's barriers are 13 kJ/mol (17%) off on average, which is over a hundredfold in rate. It orders 49 of 53 clearly different pairs of molecules' rates rightly, but its differences are about as far off as the measured ones are large. Against 19 etch rates of Si, Ge and their compounds, each taken as one site's barrier, it's 27 kJ/mol (30%) off, and orders only 16 of 21 clear pairs rightly, so it doesn't predict selectivities. Its 22 activation energies are 30 kJ/mol (51%) too low on average. No molecule tested an oxidation, fluoride's attack on Si, or any bond of Si or Ge but Si–O, and nothing tested HfO₂, ZrO₂, a low-k film or any III–V compound but AlN. For Si–O bonds, ωB97M-V's barriers are 13 kJ/mol (19%) too high on average for four methylsiloxanes with H₃O⁺ and OH⁻, but 30 (30%) too low against six etch rates of silica. In our own tests, three new searches in place of the one, with an earlier and less thorough way of following them up, moved 102 barriers by 4 kJ/mol (6%) on average, 13 of them by over 10, and by at most 26. Converging and vibrating the structures again in a triple-zeta basis on every atom moved 21 smaller cases' barriers by 1.2 kJ/mol (1.4%) on average, and by at most 4. The forces leave out the grid's response. Adding it, on a finer grid, moved 34 structures' free energies by 0.3 kJ/mol on average (0.4% of a typical barrier), and by at most 3.", "separate_reactants": {"about": "The zero of every level is the cluster alone at 1 mol/L, and the etchant together with its waters at 1 mol/L, each in the continuum.", "cluster": {"centre": "Si2", "centre's_charge": 2.09, "centre's_neighbours": [{"atoms": "Si2–O6", "group": "O(Si), which leaves", "length_ang": 1.59, "bond_order": 0.78, "charge": -1.02, "hydrogen_bonds_accepted": 0}, {"atoms": "Si2–F1", "group": "F", "length_ang": 1.597, "bond_order": 0.64, "charge": -0.58, "hydrogen_bonds_accepted": 0, "angle_from_the_leaving_atom": 109}, {"atoms": "Si2–F3", "group": "F", "length_ang": 1.596, "bond_order": 0.64, "charge": -0.58, "hydrogen_bonds_accepted": 0, "angle_from_the_leaving_atom": 109}, {"atoms": "Si2–O4", "group": "O(Si)", "length_ang": 1.589, "bond_order": 0.78, "charge": -1.02, "hydrogen_bonds_accepted": 0, "angle_from_the_leaving_atom": 115}], "highest_filled_eV": -11.351, "lowest_empty_eV": 0.655, "imaginary_modes_counted_as_real_per_cm": ["36i"]}, "etchant_with_its_waters": {"molecules": "H₃PO₄ + H₂O", "highest_filled_eV": -11.222}}, "mechanism": "associative: the centre takes a new group, and the bond breaks afterwards", "lowest_path_found": [{"point": "the reactants' complex", "molecules": "Si₃H₆O₂F₂ + H₃PO₄ + H₂O", "free_energy_at_25_C_kJ_per_mol": {"ωB97M-V": 25.6, "PBE0-D3(BJ)": 29.5, "r²SCAN-D4": 25.8, "LC-ωPBE-D3(BJ)": 28.5, "ωB97M-V in C-PCM": 29.7}, "energy_without_thermal_terms_by_ωB97M-V_kJ_per_mol": -42.5, "centre": "Si2", "centre's_charge": 2.06, "centre's_neighbours": [{"atoms": "Si2–O6", "group": "O(Si), which leaves", "length_ang": 1.593, "bond_order": 0.78, "charge": -1.01, "hydrogen_bonds_accepted": 0}, {"atoms": "Si2–F1", "group": "F", "length_ang": 1.604, "bond_order": 0.62, "charge": -0.56, "hydrogen_bonds_accepted": 1, "angle_from_the_leaving_atom": 112}, {"atoms": "Si2–F3", "group": "F", "length_ang": 1.604, "bond_order": 0.63, "charge": -0.58, "hydrogen_bonds_accepted": 0, "angle_from_the_leaving_atom": 106}, {"atoms": "Si2–O4", "group": "O(Si)", "length_ang": 1.593, "bond_order": 0.78, "charge": -1.01, "hydrogen_bonds_accepted": 0, "angle_from_the_leaving_atom": 118}]}, {"point": "saddle 1", "what": "Between the two ends of its descents, Si2–O12 forms.", "unstable_mode_per_cm": "125i", "that_mode_mostly_changes": ["Si2–O12"], "free_energy_at_25_C_kJ_per_mol": {"ωB97M-V": 36.2, "PBE0-D3(BJ)": 40.6, "r²SCAN-D4": 36.3, "LC-ωPBE-D3(BJ)": 38.4, "ωB97M-V in C-PCM": 38.7}, "energy_without_thermal_terms_by_ωB97M-V_kJ_per_mol": -30.7, "centre": "Si2", "centre's_charge": 2.0, "centre's_neighbours": [{"atoms": "Si2–O6", "group": "O(Si), which leaves", "length_ang": 1.625, "bond_order": 0.72, "charge": -1.02, "hydrogen_bonds_accepted": 0}, {"atoms": "Si2–F1", "group": "F", "length_ang": 1.615, "bond_order": 0.61, "charge": -0.57, "hydrogen_bonds_accepted": 1, "angle_from_the_leaving_atom": 116}, {"atoms": "Si2–F3", "group": "F", "length_ang": 1.639, "bond_order": 0.58, "charge": -0.6, "hydrogen_bonds_accepted": 0, "angle_from_the_leaving_atom": 100}, {"atoms": "Si2–O4", "group": "O(Si)", "length_ang": 1.608, "bond_order": 0.77, "charge": -1.01, "hydrogen_bonds_accepted": 0, "angle_from_the_leaving_atom": 121}, {"atoms": "Si2–O12", "group": "O(P)", "length_ang": 2.24, "bond_order": 0.22, "charge": -0.99, "hydrogen_bonds_accepted": 0, "angle_from_the_leaving_atom": 83}]}, {"point": "intermediate 1", "what": "an adduct", "molecules": "Si₃H₉PO₆F₂ + H₂O", "free_energy_at_25_C_kJ_per_mol": {"ωB97M-V": 33.5, "PBE0-D3(BJ)": 33.2, "r²SCAN-D4": 27.5, "LC-ωPBE-D3(BJ)": 32.4, "ωB97M-V in C-PCM": 33.0}, "energy_without_thermal_terms_by_ωB97M-V_kJ_per_mol": -37.9, "centre": "Si2", "centre's_charge": 1.97, "centre's_neighbours": [{"atoms": "Si2–O6", "group": "O(Si), which leaves", "length_ang": 1.66, "bond_order": 0.68, "charge": -1.0, "hydrogen_bonds_accepted": 1}, {"atoms": "Si2–F1", "group": "F", "length_ang": 1.704, "bond_order": 0.5, "charge": -0.61, "hydrogen_bonds_accepted": 0, "angle_from_the_leaving_atom": 92}, {"atoms": "Si2–F3", "group": "F", "length_ang": 1.626, "bond_order": 0.61, "charge": -0.59, "hydrogen_bonds_accepted": 0, "angle_from_the_leaving_atom": 119}, {"atoms": "Si2–O4", "group": "O(Si)", "length_ang": 1.668, "bond_order": 0.67, "charge": -1.0, "hydrogen_bonds_accepted": 1, "angle_from_the_leaving_atom": 121}, {"atoms": "Si2–O8", "group": "O(P)", "length_ang": 1.815, "bond_order": 0.47, "charge": -0.96, "hydrogen_bonds_accepted": 0, "angle_from_the_leaving_atom": 90}]}, {"point": "saddle 2", "what": "Between the two ends of its descents, Si2–O6 breaks and H21 moves from O10 to O6.", "unstable_mode_per_cm": "714i", "that_mode_mostly_changes": ["O6–H21", "O10–H21"], "free_energy_at_25_C_kJ_per_mol": {"ωB97M-V": 55.6, "PBE0-D3(BJ)": 50.3, "r²SCAN-D4": 46.0, "LC-ωPBE-D3(BJ)": 49.1, "ωB97M-V in C-PCM": 57.0}, "energy_without_thermal_terms_by_ωB97M-V_kJ_per_mol": -3.1, "centre": "Si2", "centre's_charge": 1.99, "centre's_neighbours": [{"atoms": "Si2–O6", "group": "O(Si), which leaves", "length_ang": 1.85, "bond_order": 0.45, "charge": -0.92, "hydrogen_bonds_accepted": 1}, {"atoms": "Si2–F1", "group": "F", "length_ang": 1.664, "bond_order": 0.55, "charge": -0.63, "hydrogen_bonds_accepted": 0, "angle_from_the_leaving_atom": 174}, {"atoms": "Si2–F3", "group": "F", "length_ang": 1.635, "bond_order": 0.6, "charge": -0.58, "hydrogen_bonds_accepted": 0, "angle_from_the_leaving_atom": 86}, {"atoms": "Si2–O4", "group": "O(Si)", "length_ang": 1.634, "bond_order": 0.72, "charge": -1.02, "hydrogen_bonds_accepted": 0, "angle_from_the_leaving_atom": 92}, {"atoms": "Si2–O8", "group": "O(P)", "length_ang": 1.701, "bond_order": 0.6, "charge": -0.96, "hydrogen_bonds_accepted": 0, "angle_from_the_leaving_atom": 89}], "other_changing_bonds": [{"atoms": "O6–H21", "length_ang": 1.227, "bond_order": 0.39}, {"atoms": "O10–H21", "length_ang": 1.187, "bond_order": 0.43}], "other_imaginary_modes_counted_as_real_per_cm": ["52i"]}, {"point": "the products' complex", "molecules": "Si₂H₅PO₅F₂ + SiH₄O + H₂O", "free_energy_at_25_C_kJ_per_mol": {"ωB97M-V": 37.3, "PBE0-D3(BJ)": 32.9, "r²SCAN-D4": 32.8, "LC-ωPBE-D3(BJ)": 35.5, "ωB97M-V in C-PCM": 43.8}, "energy_without_thermal_terms_by_ωB97M-V_kJ_per_mol": -27.8, "centre": "Si2", "centre's_charge": 2.09, "centre's_neighbours": [{"atoms": "Si2–O6", "group": "OH(Si), which leaves", "length_ang": 3.363, "bond_order": 0, "charge": -0.87, "hydrogen_bonds_accepted": 1}, {"atoms": "Si2–F1", "group": "F", "length_ang": 1.592, "bond_order": 0.65, "charge": -0.56, "hydrogen_bonds_accepted": 0}, {"atoms": "Si2–F3", "group": "F", "length_ang": 1.591, "bond_order": 0.65, "charge": -0.57, "hydrogen_bonds_accepted": 0}, {"atoms": "Si2–O4", "group": "O(Si)", "length_ang": 1.578, "bond_order": 0.8, "charge": -1.01, "hydrogen_bonds_accepted": 0}, {"atoms": "Si2–O8", "group": "O(P)", "length_ang": 1.611, "bond_order": 0.72, "charge": -0.98, "hydrogen_bonds_accepted": 0}]}], "barrier": {"at_25_C_kJ_per_mol": {"ωB97M-V": 55.6, "PBE0-D3(BJ)": 50.3, "r²SCAN-D4": 46.0, "LC-ωPBE-D3(BJ)": 49.1, "ωB97M-V in C-PCM": 57.0}, "range_over_the_methods_kJ_per_mol": 11.0, "that_range_as_percent_of_ωB97M-V's_barrier": 20, "by_ωB97M-V_it_runs": "from the separate reactants to saddle 2", "its_parts_by_ωB97M-V_kJ_per_mol": {"energy_in_a_vacuum": -8.1, "the_continuum": 4.9, "zero_point_energy": -2.3, "thermal_enthalpy": -3.6, "minus_T_times_entropy": 64.6}, "the_same_rise_by_the_structures'_B3LYP-D4_kJ_per_mol": 57.0}, "rates": [{"celsius": 25, "barrier_by_ωB97M-V_kJ_per_mol": 55.6, "log10_of_the_rate_per_second_with_1_mol_per_L_of_etchant": {"ωB97M-V": 3.1, "PBE0-D3(BJ)": 4.0, "r²SCAN-D4": 4.7, "LC-ωPBE-D3(BJ)": 4.2, "ωB97M-V in C-PCM": 2.8}, "log10_of_the_dilute_rate_constant_from_the_separate_reactants_by_ωB97M-V_L_per_mol_s": 3.1}, {"celsius": 80, "barrier_by_ωB97M-V_kJ_per_mol": 67.0, "log10_of_the_rate_per_second_with_1_mol_per_L_of_etchant": {"ωB97M-V": 3.0, "PBE0-D3(BJ)": 3.7, "r²SCAN-D4": 4.4, "LC-ωPBE-D3(BJ)": 3.9, "ωB97M-V in C-PCM": 2.7}}, {"celsius": 160, "barrier_by_ωB97M-V_kJ_per_mol": 83.5, "log10_of_the_rate_per_second_with_1_mol_per_L_of_etchant": {"ωB97M-V": 2.9, "PBE0-D3(BJ)": 3.5, "r²SCAN-D4": 4.0, "LC-ωPBE-D3(BJ)": 3.7, "ωB97M-V in C-PCM": 2.7}}], "another_path": {"mechanism": "associative: the centre takes a new group, and the bond breaks afterwards", "points": ["the reactants' complex", "saddle 1", "intermediate 1", {"point": "saddle 3", "what": "Between the two ends of its descents, H24 moves from O13 to O6.", "unstable_mode_per_cm": "498i", "that_mode_mostly_changes": ["O6–H24", "O13–H24"], "free_energy_at_25_C_kJ_per_mol": {"ωB97M-V": 52.7, "PBE0-D3(BJ)": 50.8, "r²SCAN-D4": 45.4, "LC-ωPBE-D3(BJ)": 48.7, "ωB97M-V in C-PCM": 57.1}, "energy_without_thermal_terms_by_ωB97M-V_kJ_per_mol": -11.8, "note": "By ωB97M-V, with the thermal terms, it lies under a neighbouring minimum, and so is no barrier from that side.", "centre": "Si2", "centre's_charge": 1.98, "centre's_neighbours": [{"atoms": "Si2–O6", "group": "O(Si), which leaves", "length_ang": 1.813, "bond_order": 0.47, "charge": -0.91, "hydrogen_bonds_accepted": 1}, {"atoms": "Si2–F1", "group": "F", "length_ang": 1.681, "bond_order": 0.53, "charge": -0.62, "hydrogen_bonds_accepted": 0, "angle_from_the_leaving_atom": 178}, {"atoms": "Si2–F3", "group": "F", "length_ang": 1.629, "bond_order": 0.61, "charge": -0.59, "hydrogen_bonds_accepted": 0, "angle_from_the_leaving_atom": 88}, {"atoms": "Si2–O4", "group": "O(Si)", "length_ang": 1.645, "bond_order": 0.69, "charge": -1.01, "hydrogen_bonds_accepted": 0, "angle_from_the_leaving_atom": 88}, {"atoms": "Si2–O12", "group": "O(P)", "length_ang": 1.687, "bond_order": 0.6, "charge": -0.96, "hydrogen_bonds_accepted": 0, "angle_from_the_leaving_atom": 92}], "other_changing_bonds": [{"atoms": "O6–H24", "length_ang": 1.219, "bond_order": 0.4}, {"atoms": "O13–H24", "length_ang": 1.198, "bond_order": 0.43}]}, {"point": "intermediate 2", "what": "an adduct", "molecules": "Si₃H₉PO₆F₂ + H₂O", "free_energy_at_25_C_kJ_per_mol": {"ωB97M-V": 58.6, "PBE0-D3(BJ)": 61.3, "r²SCAN-D4": 59.8, "LC-ωPBE-D3(BJ)": 57.6, "ωB97M-V in C-PCM": 67.1}, "energy_without_thermal_terms_by_ωB97M-V_kJ_per_mol": -16.2, "centre": "Si2", "centre's_charge": 2.0, "centre's_neighbours": [{"atoms": "Si2–O6", "group": "OH(Si), which leaves", "length_ang": 1.903, "bond_order": 0.39, "charge": -0.83, "hydrogen_bonds_accepted": 0}, {"atoms": "Si2–F1", "group": "F", "length_ang": 1.663, "bond_order": 0.55, "charge": -0.61, "hydrogen_bonds_accepted": 0, "angle_from_the_leaving_atom": 177}, {"atoms": "Si2–F3", "group": "F", "length_ang": 1.619, "bond_order": 0.62, "charge": -0.58, "hydrogen_bonds_accepted": 0, "angle_from_the_leaving_atom": 86}, {"atoms": "Si2–O4", "group": "O(Si)", "length_ang": 1.636, "bond_order": 0.7, "charge": -1.01, "hydrogen_bonds_accepted": 0, "angle_from_the_leaving_atom": 84}, {"atoms": "Si2–O10", "group": "O(P)", "length_ang": 1.66, "bond_order": 0.64, "charge": -0.97, "hydrogen_bonds_accepted": 0, "angle_from_the_leaving_atom": 90}]}, {"point": "saddle 4", "what": "Between the two ends of its descents, Si2–O6 breaks.", "unstable_mode_per_cm": "126i", "that_mode_mostly_changes": ["Si2–O6"], "free_energy_at_25_C_kJ_per_mol": {"ωB97M-V": 62.6, "PBE0-D3(BJ)": 65.0, "r²SCAN-D4": 62.9, "LC-ωPBE-D3(BJ)": 63.6, "ωB97M-V in C-PCM": 69.4}, "energy_without_thermal_terms_by_ωB97M-V_kJ_per_mol": -9.1, "centre": "Si2", "centre's_charge": 2.02, "centre's_neighbours": [{"atoms": "Si2–O6", "group": "OH(Si), which leaves", "length_ang": 2.175, "bond_order": 0.25, "charge": -0.85, "hydrogen_bonds_accepted": 1}, {"atoms": "Si2–F1", "group": "F", "length_ang": 1.635, "bond_order": 0.59, "charge": -0.6, "hydrogen_bonds_accepted": 0, "angle_from_the_leaving_atom": 178}, {"atoms": "Si2–F3", "group": "F", "length_ang": 1.603, "bond_order": 0.64, "charge": -0.57, "hydrogen_bonds_accepted": 0, "angle_from_the_leaving_atom": 82}, {"atoms": "Si2–O4", "group": "O(Si)", "length_ang": 1.612, "bond_order": 0.73, "charge": -1.01, "hydrogen_bonds_accepted": 0, "angle_from_the_leaving_atom": 81}, {"atoms": "Si2–O8", "group": "O(P)", "length_ang": 1.637, "bond_order": 0.68, "charge": -0.97, "hydrogen_bonds_accepted": 0, "angle_from_the_leaving_atom": 85}]}, "the products' complex"], "barrier_at_25_C_kJ_per_mol": {"ωB97M-V": 62.6, "PBE0-D3(BJ)": 65.0, "r²SCAN-D4": 62.9, "LC-ωPBE-D3(BJ)": 63.6, "ωB97M-V in C-PCM": 69.4}}, "net_reaction": {"about": "That bond's reaction with the neutral reagent, between separate molecules in the continuum with no explicit water, each at 1 mol/L but for water, which is pure. Against eight measured equilibria, ωB97M-V's net reactions are 28 kJ/mol (109%) too favourable for the four in which HF replaces a borate's OH, and 6 (47%) off on average for the rest.", "smiles": "F[Si](F)(O[SiH3])O[SiH3] + O=P(O)(O)O >> O=P(O)(O)O[Si](F)(F)O[SiH3] + O[SiH3]", "free_energy_at_25_C_kJ_per_mol": {"ωB97M-V": 22.4, "PBE0-D3(BJ)": 22.9, "r²SCAN-D4": 22.5, "LC-ωPBE-D3(BJ)": 22.6, "CCSD(T)": 23.3, "ωB97M-V in C-PCM": 24.5}, "energy_without_thermal_terms_by_ωB97M-V_kJ_per_mol": 15.6}, "starts_in_the_search": 11337, "series": ["Si–OSiH₃, with F or OSiH₃ on the centre, in which what changes is the number of OSiH₃ groups on the centre", "Si(OSiH₃)–OSiH₃, with OH or F on the centre, in which what changes is the number of F groups on the centre", "Si(OSiH₃)F₂–OSiH₃ with each etchant"], "structures_ang": {"the separate cluster": ["F 0.261 2.665 0.626", "Si -0.542 1.388 0.104", "F -1.991 1.951 -0.260", "O 0.155 0.840 -1.214", "Si 0.895 -0.224 -2.245", "O -0.681 0.331 1.283", "Si -0.407 -1.057 2.145", "H 0.279 -0.064 -3.579", "H 0.693 -1.600 -1.737", "H 2.336 0.105 -2.293", "H 0.588 -1.880 1.422", "H 0.105 -0.674 3.479", "H -1.691 -1.781 2.269"], "the reactants' complex": ["F -1.791 0.980 0.045", "Si -1.878 -0.317 -0.896", "F -3.441 -0.374 -1.248", "O -1.567 -1.648 -0.078", "Si -0.479 -2.672 0.646", "O -1.127 -0.091 -2.282", "Si 0.275 0.136 -3.140", "O 1.253 0.738 2.162", "P 1.537 0.829 0.634", "O 3.109 0.688 0.513", "O 1.162 2.336 0.295", "O 0.890 -0.164 -0.242", "O -1.214 0.790 2.882", "H -1.263 -3.873 1.017", "H 0.584 -3.057 -0.305", "H 0.077 -2.059 1.868", "H 0.941 1.386 -2.716", "H -0.148 0.265 -4.554", "H 1.168 -1.031 -2.999", "H 0.272 0.773 2.457", "H 3.637 1.315 1.039", "H 1.138 2.549 -0.655", "H -1.417 1.523 3.485", "H -1.716 0.979 2.071"], "saddle 1": ["F -1.922 0.279 -1.234", "Si -0.732 -0.808 -1.126", "F -0.823 -1.299 -2.687", "O -1.054 -2.205 -0.397", "Si -1.267 -2.885 1.102", "O 0.775 -0.200 -1.120", "Si 1.845 0.433 -2.227", "O 0.007 0.910 3.234", "P 0.306 0.700 1.703", "O 1.684 -0.075 1.718", "O 0.567 2.136 1.189", "O -0.768 -0.036 0.977", "O -0.934 2.974 -0.683", "H -2.448 -2.308 1.779", "H -0.054 -2.727 1.932", "H -1.502 -4.325 0.848", "H 1.165 1.480 -3.023", "H 2.344 -0.641 -3.115", "H 2.957 1.013 -1.445", "H -0.157 0.097 3.746", "H 1.929 -0.444 0.849", "H -0.039 2.479 0.421", "H -1.466 2.215 -0.982", "H -0.413 3.237 -1.460"], "intermediate 1": ["F -1.361 -0.426 2.172", "Si -0.947 -0.434 0.519", "F -2.270 -1.322 0.198", "O -1.020 1.231 0.456", "Si -1.288 2.352 1.672", "O 0.491 -1.205 0.826", "Si 1.103 -1.806 2.261", "O -0.594 -0.495 -1.260", "P -0.174 0.397 -2.411", "O -0.937 0.068 -3.736", "O -0.488 1.885 -2.046", "O 1.299 0.200 -2.782", "O 2.522 -1.123 -1.086", "H -1.164 3.668 1.007", "H -2.647 2.197 2.234", "H -0.263 2.223 2.730", "H 2.391 -2.438 1.896", "H 1.342 -0.714 3.230", "H 0.192 -2.821 2.833", "H 1.822 -1.242 -0.401", "H -1.893 0.261 -3.744", "H -0.725 1.937 -1.077", "H 1.877 -0.378 -2.083", "H 2.732 -2.015 -1.407"], "saddle 2": ["F 0.071 -2.779 1.099", "Si 0.048 -1.115 1.150", "F -0.247 -1.170 2.757", "O 1.579 -0.953 0.601", "Si 2.584 0.240 0.053", "O -0.158 0.717 1.302", "Si -0.031 1.675 2.676", "O -1.203 -1.120 -0.003", "P -1.918 -0.129 -0.961", "O -1.447 1.277 -0.632", "O -1.689 -0.570 -2.415", "O -3.461 -0.188 -0.716", "O 0.659 -1.118 -3.127", "H 3.846 -0.417 -0.355", "H 2.861 1.229 1.120", "H 1.975 0.923 -1.113", "H 1.187 1.294 3.421", "H 0.070 3.067 2.186", "H -1.231 1.523 3.527", "H -3.927 -0.989 -1.020", "H -0.772 1.167 0.339", "H -0.710 -0.782 -2.723", "H 1.218 -0.322 -3.131", "H 0.694 -1.459 -4.036"], "the products' complex": ["F -1.790 -0.702 1.775", "Si -1.435 0.798 1.380", "F -2.458 1.701 2.197", "O -1.605 1.040 -0.169", "Si -2.066 1.131 -1.758", "O 0.584 -1.418 -0.143", "Si -0.457 -2.587 -0.703", "O 0.033 1.167 1.931", "P 1.549 0.799 2.255", "O 2.371 1.466 1.102", "O 1.630 -0.759 2.121", "O 1.963 1.282 3.579", "O 1.911 0.582 -1.343", "H -0.989 0.535 -2.577", "H -3.331 0.387 -1.932", "H -2.248 2.559 -2.095", "H 0.159 -3.328 -1.829", "H -0.705 -3.488 0.442", "H -1.729 -1.979 -1.161", "H 1.450 1.201 -1.934", "H 2.192 1.157 0.159", "H 1.250 -1.131 1.257", "H 2.723 0.330 -1.812", "H 1.000 -0.744 -0.741"], "saddle 3": ["F 0.489 -1.643 -2.194", "Si -0.281 -0.825 -0.944", "F -1.442 -1.966 -0.901", "O -0.385 0.572 -1.807", "Si 0.103 1.143 -3.281", "O -1.158 0.028 0.394", "Si -1.628 1.645 0.375", "O 3.153 -1.420 1.359", "P 1.704 -0.800 1.417", "O 1.840 0.774 1.359", "O 1.017 -1.324 2.620", "O 1.043 -1.128 0.057", "O -1.596 -1.248 2.391", "H -0.550 0.384 -4.373", "H 1.576 1.045 -3.411", "H -0.312 2.562 -3.339", "H -0.471 2.546 0.210", "H -2.650 1.889 -0.663", "H -2.229 1.853 1.714", "H 3.708 -1.133 0.611", "H 2.159 1.198 2.175", "H -0.640 -1.408 2.651", "H -1.994 -2.116 2.203", "H -1.457 -0.630 1.375"], "intermediate 2": ["F -2.217 0.809 -1.838", "Si -0.765 0.527 -1.076", "F 0.060 0.631 -2.465", "O -0.922 1.765 -0.018", "Si -2.060 2.893 0.414", "O 0.931 0.299 -0.245", "Si 1.507 1.202 1.084", "O 0.143 -3.150 -0.452", "P -0.994 -2.296 0.216", "O -1.192 -1.021 -0.659", "O -0.422 -1.680 1.563", "O -2.217 -3.100 0.376", "O 2.310 -1.727 -1.122", "H -2.329 3.804 -0.722", "H -3.310 2.216 0.831", "H -1.486 3.648 1.548", "H 2.804 0.556 1.383", "H 1.712 2.603 0.674", "H 0.593 1.083 2.231", "H 0.989 -2.675 -0.691", "H 2.529 -1.724 -2.069", "H -0.334 -2.313 2.297", "H 3.140 -1.918 -0.655", "H 1.532 -0.432 -0.606"], "saddle 4": ["F -0.031 0.150 3.054", "Si -0.251 0.087 1.435", "F -1.807 -0.297 1.486", "O 0.176 1.590 1.040", "Si 0.791 2.996 1.677", "O -0.634 0.017 -0.705", "Si -1.172 1.399 -1.526", "O 0.746 -1.181 1.155", "P 1.784 -1.901 0.216", "O 1.006 -3.102 -0.419", "O 2.125 -0.852 -0.921", "O 3.004 -2.338 0.906", "O -1.385 -2.434 -1.359", "H -0.059 3.446 2.802", "H 2.175 2.754 2.143", "H 0.776 3.994 0.587", "H -2.146 2.132 -0.692", "H -1.816 0.908 -2.764", "H 0.001 2.237 -1.842", "H -1.554 -2.628 -2.297", "H 0.097 -2.906 -0.800", "H 1.338 -0.414 -1.301", "H -1.020 -0.857 -1.004", "H -2.142 -2.801 -0.872"]}, "run_times": ["search by a learned potential (OrbMol-v2) plus a model of solvation (24 atoms): 616 s on 32 vCPUs (Intel Xeon).", "convergence of saddles, with the descents to their ends, by B3LYP-D4 in C-PCM water, in PySCF, 4 runs (24 atoms): 579 to 1,903 s each on 16 vCPUs (AMD EPYC, Intel Xeon).", "relaxation of the lowest candidates by B3LYP-D4 in C-PCM water, in PySCF, 5 runs (24 atoms): 93 to 551 s each on 16 vCPUs (AMD EPYC, Intel Xeon).", "vibrations by B3LYP-D4 in C-PCM water, in PySCF, 8 runs (24 atoms): 457 to 878 s each on 32 vCPUs (AMD EPYC, Intel Xeon).", "search by a learned potential (OrbMol-v2) plus a model of solvation, 3 runs (11 to 15 atoms): 125 to 210 s each on 16 vCPUs (AMD EPYC).", "relaxation of the lowest candidates by B3LYP-D4 in C-PCM water, in PySCF, 4 runs (6 to 13 atoms): 17 to 272 s each on 4 vCPUs (AMD EPYC).", "vibrations by B3LYP-D4 in C-PCM water, in PySCF, 2 runs (13 to 15 atoms): 110 to 302 s each on 16 vCPUs (AMD EPYC, Intel Xeon).", "vibrations by B3LYP-D4 in C-PCM water, in PySCF, 3 runs (6 to 11 atoms): 21 to 162 s each on 4 vCPUs (AMD EPYC).", "search by a learned potential (OrbMol-v2) plus a model of solvation, 2 runs (6 to 8 atoms): 18 to 161 s each on 4 vCPUs (AMD EPYC).", "relaxation of the lowest candidates by B3LYP-D4 in C-PCM water, in PySCF (15 atoms): 228 s on 8 vCPUs (AMD EPYC).", "def2-TZVPD single points in PySCF, in four functionals in SMD water, and in ωB97M-V also in C-PCM and a vacuum, 8 runs (24 atoms): 456 to 796 s each on 8 vCPUs (AMD EPYC).", "def2-TZVPD single points in PySCF, in four functionals in SMD water, and in ωB97M-V also in C-PCM and a vacuum, 5 runs (6 to 15 atoms): 39 to 317 s each on 4 vCPUs (AMD EPYC)."]}